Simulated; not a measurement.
{"formula": "BaRhO3", "space_group": "R-3m", "property": "band gap", "method": {"name": "HSE06, without phonons or spin–orbit coupling", "program": "The DFT code, with its own PAW data", "known_error": "In our one test on a magnet of a 4d or 5d metal HSE06's gap was about 2 eV wider than the measured one, and in 44 magnetic insulators of 3d metals it missed by 0.7 eV on average."}, "notes": ["An atomic sphere holds only a third to three quarters of a 4d or 5d ion's spin.", "The remaining notes are on the crystal's structure and ground state.", "Without a U, r²SCAN can turn an insulating oxide or halide with moments into a metal.", "r²SCAN can give a metal moments that are too large, or that the real one lacks, and can choose the wrong order."], "caution": "Some of these results are doubtful; see the notes after them.", "structure": {"cell": {"a": 5.745, "c": 22.009}, "sites": [["Ba", "3a", 0, 0, 0], ["Ba", "6c", 0, 0, 0.2217], ["Rh", "3b", 0, 0, 0.5], ["Rh", "6c", 0, 0, 0.3828], ["O", "9e", 0.5, 0, 0], ["O", "18h", 0.1537, 0.8463, 0.5593]], "relaxed_in": "r²SCAN", "starting_structure": "a calculated one from the Alexandria database"}, "values": {"band_gap_eV": 0.66, "gap_type": null, "least_direct_gap_eV": null, "sizes_of_the_largest_moments_within_atomic_spheres_μB": {"Rh": 0.66, "O": 0.19}}, "ground_state": {"method": "r²SCAN", "program": "dft", "energy_above_hull_meV_per_atom": 7, "band_gap_eV": 0.0, "magnetic_order": "ferromagnetic"}, "notes_on_the_results": {"notes": ["By itself the majority spin has a gap of 2.67 eV, and the minority spin one of 0.66.", "The band edges were sought over the whole zone, but the least direct gap wasn't.", "HSE06's state is the lowest that the DFT code found in a search among other orbitals, spin states and valences, in the ground state's cell and magnetic order.", "It lies 7.2 meV per atom below the state that HSE06 reaches without a search, which has no gap.", "Its electrons have less symmetry than the structure, which wasn't relaxed in that state.", "A distortion would probably widen the gap.", "The search can miss a lower state, and doesn't try orders of the charges or orbitals that need a larger cell.", "The gap is from a k-mesh of 108 points, and changes by under 1% on one of 256.", "HSE06 can hold up moments and open a false gap in a compound of a 4d or 5d metal that is really a metal, as many ruthenates and molybdates are.", "The structure was relaxed as a metal's, since r²SCAN leaves it no gap.", "The remaining notes are on the crystal's structure and ground state.", "The crystal lies 7 meV per atom above another structure of this formula, one from our own calculations in space group Pnma.", "The Rh ions lie on a symmetry axis and, by a rough count from the net moment, may have their d level partly filled, and no run started from a Jahn–Teller distortion that alternates from ion to ion. So r²SCAN could have missed a gap that needs such a distortion, or an order of the orbitals or charges.", "The ground state leaves out spin–orbit coupling, which is strong on Rh, and can change or remove the moments, and with them the order and any gap."]}, "run_times": {"this_property": ["HSE06 single point (15 atoms, 108 k-points, spin-polarised): 3.6 min on 16 vCPUs (Intel Xeon).", "HSE06 search for a lower state of the electrons (15 atoms, 108 k-points, spin-polarised): 51 min on 16 vCPUs (Intel Xeon).", "HSE06 single point with a search for the band edges (15 atoms, 108 k-points, spin-polarised): 9.0 min on 16 vCPUs (Intel Xeon).", "HSE06 single point with a search for the band edges, on a denser k-mesh (15 atoms, 256 k-points, spin-polarised): 14 min on 16 vCPUs (Intel Xeon).", "Together these used 21 vCPU-hours."]}}